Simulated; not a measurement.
{"subject": "Diffusion of one Mg adatom at an A step (with a square microfacet) of Mg(0001)", "series": ["Adatoms at an A step (with a square microfacet) of Mg(0001), in which the adatom changes", "Mg adatoms at an A step (with a square microfacet) of metals' close-packed faces, in which the substrate's metal changes", "Metals' own adatoms at an A step (with a square microfacet) of metals' close-packed faces, in which the metal changes"], "substrate": "The cell has Mg₁₀₈ and one adatom, in 9.53 × 22.60 Å at 90°, and is 26.3 Å high. It was cut from the hcp crystal (a = 3.177 Å in r²SCAN+rVV10, and r²SCAN+rVV10's c/a of 1.618), with close-packed rows along x, and its lowest 54 atoms are held. The slab is the vicinal (1 0 -1 8) face, whose straight steps have no kinks and lie only four or five rows apart. The clean slab was relaxed in each semilocal method, also from one random shake, which found nothing lower by over 0.02 eV. No other reconstruction was tried, whatever the real face does.", "method": {"r²SCAN+rVV10": "Plane-wave PAW in the DFT code, with a cutoff of 450 eV (the middle of a smooth one), 4 × 2 k-points shifted off Γ, Gaussian smearing of 0.15 eV extrapolated to zero, and a dipole correction. Sites and saddles were run without spin, unless a test of each found a lower magnetic state. Each site and saddle is converged to 0.03 eV/Å on DFT's own forces, and each saddle's DFT curvature along its path is negative or nearly zero, unless a doubt says otherwise. Forces had an SCF tolerance of 1e-6 eV an atom, which is looser than the default. Each energy had the default, and the program's search for lower electronic states.", "PBEsol": "Converged in the same way at its own lattice constant (-0.0%), with a cutoff of 420 eV. r²SCAN+rVV10's points didn't give its barriers, so it had a search of its own, from those paths.", "RPBE": "Converged in the same way at its own lattice constant (+1.7%), with a cutoff of 420 eV. r²SCAN+rVV10's points didn't give its barriers, so it had a search of its own, from those paths.", "search": "The learned potential PET-MAD-S v1.6.0, corrected to this case's 44 r²SCAN+rVV10 points, proposed the structures. From 22 unlike places it found 5 sites and traced 5 paths between sites, and 2 exchanges with one surface atom, of which DFT followed the lowest if it came within about 0.6 eV of the hops. Every energy here is DFT's, but which sites a saddle joins, and the stability of each point in other directions, rest on that corrected potential.", "left_out": "The energies have no zero-point or thermal part, and no spin–orbit coupling. The cell is neutral, and the surface has no defects but those named."}, "known_errors": ["Against 5 measured barriers along steps, r²SCAN+rVV10's median error is 35% (0.27 eV), and against 10 measured Ehrlich–Schwoebel barriers it is 0.15 eV (120% of their mean size), with 0.68 eV the worst. PBEsol's are 39% and 136%, and RPBE's 30% and 98%. Always guessing the median measured value would err by 18% and 0.05 eV (44%), so both miss our marks. It was noticed afterwards that one measured descent probably counts from a trap at the step's brink. Counted so, r²SCAN+rVV10's median error falls to 0.10 eV (85%), which still misses. Real steps have kinks, at which descent can be easier. On flat faces, mostly of metals, r²SCAN+rVV10's barriers have a median error of 26% against 87 measurements, which misses our mark of 20%.", "Against 26 measured adsorption energies of metal atoms, nearly all on metals, r²SCAN+rVV10's median error is 26% (0.53 eV; always guessing the measured median gives 15%), and it binds too strongly in 21. That misses our mark of 10%.", "A harder search from other starts, begun on another potential, was made for 7 random cases of this sort (1 slower one had not ended, and may do worse). It changed none of 27 barriers by over 0.03 eV, and 1 more had a value in only one of the searches. Rearranged structures are only met by chance, and it met one over 0.1 eV below the usual search's lowest in none of those cases.", "In 4 random cases at steps, one more layer with a finer k-mesh and more vacuum changed barriers by a mean of 0.02 eV (4% of their mean size) and at most 0.05 eV, and adsorption energies by a mean of 0.01 eV (1% or less of their mean size) and at most 0.01 eV. It changed one case's Ehrlich–Schwoebel barriers by more, from +0.09 to -0.06 eV by a hop, and from -0.07 to -0.16 by exchange. Wider terraces weren't tried. "], "meanings": "An adsorption energy is from the clean slab and the free atom, and is negative where the atom binds. The terrace's hop runs along the step, between the first and second rows behind the edge's own, though here its highest saddle lies between the second and the third in r²SCAN+rVV10. A barrier for descending counts from the lowest site at the brink, or from the terrace's if the brink has none. An Ehrlich–Schwoebel barrier is the descent's saddle less that of the terrace's hop. In an exchange the adatom takes the place of an atom of the edge, and pushes it out to the step's foot. Exchange on the terrace and along the foot isn't covered, though on some (100) faces it is the terrace's easier move.", "doubts": ["Some of these results are doubtful; see the notes after them."], "energies_eV": {"barrier for hopping on the terrace": {"PBEsol": 0.034, "RPBE": 0.031}, "barrier for hopping along the step's foot": {"r²SCAN+rVV10": 0.248, "PBEsol": 0.221, "RPBE": 0.22}, "barrier for descending by a hop": {"r²SCAN+rVV10": 0.157, "PBEsol": 0.145, "RPBE": 0.071}, "Ehrlich–Schwoebel barrier, by a hop": {"r²SCAN+rVV10": 0.139, "PBEsol": 0.083, "RPBE": 0.019}, "barrier for descending by exchange": {"r²SCAN+rVV10": 0.003, "PBEsol": 0.0, "RPBE": 0.006}, "Ehrlich–Schwoebel barrier, by exchange": {"r²SCAN+rVV10": -0.014, "PBEsol": -0.062, "RPBE": -0.046}, "energy at the step's foot, from the terrace": {"r²SCAN+rVV10": -0.779, "PBEsol": -0.744, "RPBE": -0.684}, "adsorption energy at the step's foot": {"r²SCAN+rVV10": -1.597, "PBEsol": -1.529, "RPBE": -1.162}}, "not_found": ["r²SCAN+rVV10 has no barrier for hopping on the terrace, as it puts the saddle's structure 0.002 eV below the site's."], "agreement_between_methods": ["The barrier for hopping along the step's foot spans 0.028 eV among these 3 methods, or 12% of their mean size.", "The adsorption energy at the step's foot spans 0.435 eV among these 3 methods, or 30% of their mean size.", "Of descent by a hop and descent by exchange, descent by exchange is lower in r²SCAN+rVV10, PBEsol and RPBE.", "They agree on the sign of each energy that more than one of them gives."], "rates_per_second": {"about": "At 25, 100, 250 and 400 °C, for crossing one copy of that saddle from the site that its barrier counts from, by transition-state theory with no tunnelling or recrossing. Every method takes r²SCAN+rVV10's prefactors, which treat the adatom alone, on a held slab, as a quantum harmonic oscillator. The prefactors haven't been checked against measurements, and an error of 0.1 eV in a barrier changes a rate 49-fold at 25 °C and 5.6-fold at 400 °C.", "hopping on the terrace": {"prefactor": "1.1e12, 1.1e12, 1.1e12, 1.1e12 (from vibrations of 1.0, 2.8 and 4.5 THz at the site, and 2.5 and 4.4 THz across the saddle)", "note": "The barrier is under 3 kT from 25 °C in PBEsol and RPBE. The motion is then no longer by separate hops, and the rate is only a scale.", "PBEsol": "3.0e11, 3.9e11, 5.3e11, 6.3e11", "RPBE": "3.4e11, 4.3e11, 5.7e11, 6.6e11", "fastest_over_slowest": "1.1, 1.1, 1.1, 1.1"}, "hopping along the step's foot": {"prefactor": "3.7e12, 3.7e12, 3.7e12, 3.7e12 (from vibrations of 3.4, 4.4 and 4.8 THz at the site, and 4.0 and 5.0 THz across the saddle)", "r²SCAN+rVV10": "2.4e8, 1.7e9, 1.5e10, 5.1e10", "PBEsol": "6.9e8, 3.8e9, 2.7e10, 8.2e10", "RPBE": "7.1e8, 4.0e9, 2.8e10, 8.3e10", "fastest_over_slowest": "3, 2.4, 1.9, 1.6"}, "descending by a hop": {"prefactor": "4.0e12, 3.9e12, 3.9e12, 3.9e12 (from vibrations of 2.0, 3.8 and 4.9 THz at the site, and 2.5 and 3.8 THz across the saddle)", "note": "The barrier is under 3 kT from 25 °C in RPBE, and from 400 °C in r²SCAN+rVV10 and PBEsol. The motion is then no longer by separate hops, and the rate is only a scale.", "r²SCAN+rVV10": "8.8e9, 3.0e10, 1.2e11, 2.6e11", "PBEsol": "1.4e10, 4.3e10, 1.6e11, 3.2e11", "RPBE": "2.5e11, 4.3e11, 8.1e11, 1.1e12", "fastest_over_slowest": "28, 15, 6.7, 4.4"}, "descending by exchange": {"prefactor": "1.1e12, 1.1e12, 1.1e12, 1.1e12 (assumed to be that for hopping on the terrace, so these rates may be tenfold off or more)", "note": "The barrier is under 3 kT from 25 °C in r²SCAN+rVV10, PBEsol and RPBE. The motion is then no longer by separate hops, and the rate is only a scale.", "r²SCAN+rVV10": "1.0e12, 1.0e12, 1.1e12, 1.1e12", "PBEsol": "1.1e12, 1.1e12, 1.1e12, 1.1e12", "RPBE": "8.9e11, 9.3e11, 9.8e11, 1.0e12", "fastest_over_slowest": "1.3, 1.2, 1.1, 1.1"}}, "sites_and_saddles_in_r²SCAN+rVV10": {"terrace site": {"nearest_neighbours_A": "2 Mg at 2.95, 1 Mg at 3.36, 1 Mg at 3.46", "distance_beyond_the_edge's_row_A": -5.43, "height_over_the_edge's_row_A": 2.35, "most_displaced_atom_of_the_slab": "Mg, by 0.19 Å", "adatom's_Hirshfeld_moment_muB": 0.29, "cell's_moment_muB": 0.37, "change_in_the_work_function_eV": -0.09, "atoms_around_the_adatom_A": "Mg 0.00 0.00 0.00; Mg -1.67 0.62 -2.35; Mg 1.68 0.62 -2.35; Mg 0.01 -2.04 -2.68; Mg 0.01 3.13 -1.47; Mg -3.17 -2.06 -2.74; Mg 3.19 -2.06 -2.74"}, "saddle on the terrace, whose barrier isn't given": {"energy_over_the_terrace_site_eV": -0.002, "nearest_neighbours_A": "1 Mg at 2.98, 1 Mg at 2.99, 1 Mg at 3.14", "distance_beyond_the_edge's_row_A": -5.88, "height_over_the_edge's_row_A": 2.38, "most_displaced_atom_of_the_slab": "Mg, by 0.15 Å", "adatom's_Hirshfeld_moment_muB": 0.28, "cell's_moment_muB": 0.34, "change_in_the_work_function_eV": -0.09, "adatom's_rough_share_of_the_motion_along_the_path": 0.75, "atoms_around_the_adatom_A": "Mg 0.00 0.00 0.00; Mg -1.65 1.08 -2.24; Mg 1.67 1.08 -2.23; Mg 0.01 -1.63 -2.68; Mg 0.01 3.58 -1.40; Mg -3.16 -1.62 -2.64; Mg 3.18 -1.62 -2.64"}, "site at the brink": {"energy_over_the_terrace_site_eV": -0.02, "nearest_neighbours_A": "1 Mg at 2.86, 1 Mg at 2.92, 1 Mg at 3.19, 1 Mg at 3.41", "distance_beyond_the_edge's_row_A": -1.17, "height_over_the_edge's_row_A": 2.1, "most_displaced_atom_of_the_slab": "Mg, by 0.53 Å", "adatom's_Hirshfeld_moment_muB": 0.0, "change_in_the_work_function_eV": -0.13, "atoms_around_the_adatom_A": "Mg 0.00 0.00 0.00; Mg -0.65 2.12 -1.81; Mg 1.12 -1.05 -2.49; Mg -2.05 -0.91 -2.27; Mg 2.55 1.56 -1.63; Mg -3.76 1.62 -1.69"}, "saddle of the descent by a hop": {"energy_over_the_terrace_site_eV": 0.137, "nearest_neighbours_A": "2 Mg at 3.01", "distance_beyond_the_edge's_row_A": 0.64, "height_over_the_edge's_row_A": 2.38, "most_displaced_atom_of_the_slab": "Mg, by 0.10 Å", "adatom's_Hirshfeld_moment_muB": 0.0, "change_in_the_work_function_eV": -0.18, "adatom's_rough_share_of_the_motion_along_the_path": 0.97, "atoms_around_the_adatom_A": "Mg 0.00 0.00 0.00; Mg 1.66 -0.04 -2.51; Mg -1.67 -0.04 -2.51; Mg -0.01 -2.66 -2.98; Mg 0.00 -0.19 -5.09; Mg 3.16 -2.69 -2.97; Mg -3.18 -2.69 -2.97"}, "saddle of the descent by exchange": {"energy_over_the_terrace_site_eV": -0.017, "nearest_neighbours_A": "1 Mg at 2.83, 1 Mg at 2.95, 1 Mg at 3.07", "distance_beyond_the_edge's_row_A": -1.01, "height_over_the_edge's_row_A": 1.91, "most_displaced_atom_of_the_slab": "Mg, by 0.86 Å", "adatom's_Hirshfeld_moment_muB": 0.0, "change_in_the_work_function_eV": -0.12, "adatom's_rough_share_of_the_motion_along_the_path": 0.37, "atoms_around_the_adatom_A": "Mg 0.00 0.00 0.00; Mg -0.42 2.27 -1.63; Mg 1.35 -1.27 -2.29; Mg -1.83 -1.15 -2.18; Mg 2.76 1.36 -1.47; Mg -3.48 1.39 -1.50"}, "site at the step's foot": {"energy_over_the_terrace_site_eV": -0.779, "nearest_neighbours_A": "1 Mg at 3.02, 1 Mg at 3.03, 2 Mg at 3.07, 1 Mg at 3.14", "distance_beyond_the_edge's_row_A": 2.74, "height_over_the_edge's_row_A": -0.08, "most_displaced_atom_of_the_slab": "Mg, by 0.13 Å", "adatom's_Hirshfeld_moment_muB": 0.0, "change_in_the_work_function_eV": -0.01, "atoms_around_the_adatom_A": "Mg 0.00 0.00 0.00; Mg 1.63 -0.13 -2.54; Mg -1.64 -0.13 -2.54; Mg 1.59 -2.59 -0.46; Mg -1.59 -2.59 -0.46; Mg -0.01 2.53 -1.86"}, "saddle along the step's foot": {"energy_over_the_terrace_site_eV": -0.53, "nearest_neighbours_A": "1 Mg at 2.89, 1 Mg at 3.03, 2 Mg at 3.27", "distance_beyond_the_edge's_row_A": 3.15, "height_over_the_edge's_row_A": -0.08, "most_displaced_atom_of_the_slab": "Mg, by 0.31 Å", "adatom's_Hirshfeld_moment_muB": 0.0, "change_in_the_work_function_eV": -0.03, "adatom's_rough_share_of_the_motion_along_the_path": 0.93, "atoms_around_the_adatom_A": "Mg 0.00 0.00 0.00; Mg 0.00 -0.58 -2.83; Mg 0.00 -2.97 -0.56; Mg 1.57 2.13 -1.93; Mg -1.57 2.13 -1.93; Mg 3.16 -0.53 -2.49; Mg -3.16 -0.53 -2.49"}}, "clean_surface": {"work_function_eV": {"r²SCAN+rVV10": 3.79, "PBEsol": 3.72, "RPBE": 3.6}}, "free_atom": {"moment_muB": {"r²SCAN+rVV10": 0.0, "PBEsol": 0.0, "RPBE": 0.0}}, "notes_on_the_results": {"doubts": ["At the saddle on the terrace the curvature along the estimated path is +0.15 eV/Å² in r²SCAN+rVV10, so it may be a shallow dip beside a slightly higher saddle."]}, "run_times": ["r²SCAN+rVV10 relaxation of a bulk metal in the DFT code (2 atoms): 15 s on 8 vCPUs (AMD EPYC).", "r²SCAN+rVV10 relaxation of a clean slab (108 atoms): 662 s on 16 vCPUs (Intel Xeon 6975P-C).", "search for sites and paths on the learned potential PET-MAD-S v1.6.0 (109 atoms): 263 s on 8 vCPUs (Intel Xeon).", "r²SCAN+rVV10 single points that steer the search in the DFT code, 8 runs (109 atoms): 47 to 384 s each on 16 vCPUs (AMD EPYC, Intel Xeon).", "search for sites and paths on the learned potential PET-MAD-S v1.6.0, corrected to the DFT points so far, 15 runs (109 atoms): 195 to 668 s each on 8 vCPUs (AMD EPYC, Intel Xeon).", "r²SCAN+rVV10 points that settle a minimum, and its search for lower states, in the DFT code, 3 runs (109 atoms): 505 to 1,227 s each on 16 vCPUs (AMD EPYC, Intel Xeon).", "r²SCAN+rVV10 points that settle a saddle, and its search for lower states, in the DFT code, 4 runs (109 atoms): 492 to 1,292 s each on 16 vCPUs (AMD EPYC, Intel Xeon).", "r²SCAN+rVV10 single point of a clean slab, with the search for lower states, in the DFT code (108 atoms): 617 s on 16 vCPUs (AMD EPYC).", "r²SCAN+rVV10 states of a free atom in the DFT code (1 atoms): 36 s on 8 vCPUs (AMD EPYC).", "r²SCAN+rVV10 single points for the adatom's vibrations in the DFT code, 6 runs (109 atoms): 273 to 1,331 s each on 16 vCPUs (AMD EPYC, Intel Xeon, Intel Xeon 6975P-C).", "PBEsol relaxation of a bulk metal in the DFT code (2 atoms): 7 s on 8 vCPUs (AMD EPYC).", "PBEsol relaxation of a clean slab, 2 runs (108 atoms): 31 to 399 s each on 16 vCPUs (AMD EPYC, AMD EPYC 9755).", "PBEsol single point of a clean slab, with the search for lower states, in the DFT code (108 atoms): 446 s on 16 vCPUs (Intel Xeon 6975P-C).", "PBEsol states of a free atom in the DFT code (1 atoms): 6 s on 8 vCPUs (AMD EPYC).", "PBEsol points that settle a minimum, and its search for lower states, in the DFT code, 5 runs (109 atoms): 143 to 495 s each on 16 vCPUs (AMD EPYC, Intel Xeon).", "PBEsol points that settle a saddle, and its search for lower states, in the DFT code, 6 runs (109 atoms): 203 to 376 s each on 16 vCPUs (AMD EPYC, Intel Xeon).", "PBEsol single points that steer the search in the DFT code, 5 runs (109 atoms): 47 to 224 s each on 16 vCPUs (AMD EPYC 9755, Intel Xeon).", "RPBE relaxation of a bulk metal in the DFT code (2 atoms): 7 s on 8 vCPUs (AMD EPYC).", "RPBE relaxation of a clean slab, 2 runs (108 atoms): 67 to 487 s each on 16 vCPUs (Intel Xeon).", "RPBE single point of a clean slab, with the search for lower states, in the DFT code (108 atoms): 505 s on 16 vCPUs (AMD EPYC 9755).", "RPBE states of a free atom in the DFT code (1 atoms): 7 s on 8 vCPUs (AMD EPYC).", "RPBE points that settle a minimum, and its search for lower states, in the DFT code, 6 runs (109 atoms): 221 to 1,462 s each on 16 vCPUs (AMD EPYC, Intel Xeon).", "RPBE points that settle a saddle, and its search for lower states, in the DFT code, 6 runs (109 atoms): 274 to 1,067 s each on 16 vCPUs (AMD EPYC, Intel Xeon).", "RPBE single points that steer the search in the DFT code, 3 runs (109 atoms): 148 to 230 s each on 16 vCPUs (AMD EPYC 9755)."]}